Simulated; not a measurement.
{"formula": "La2MgPd4Sb3", "space_group": "P-4m2", "property": "optical response and colour of a metal", "method": {"name": "r²SCAN", "program": "dft", "known_error": "In our tests on 21 metals, its reflectance near 633 nm missed the measured one by 4 percentage points in the median, but by 19 to 28 in copper, TiN and AuAl₂, and in an earlier test by 38 in VN."}, "notes": ["The spectrum is that of independent particles, without local fields or spin–orbit coupling. The free electrons' damping isn't calculated, but taken as 0.1 eV. The transitions between bands are smeared by 0.1 eV, and their lifetimes, which would smooth peaks and dips, are left out.", "A reflectance is a flat surface's at normal incidence, and the colour is that of its mirror reflection in daylight. They and ε are means over polarisations. The film is free-standing and has that mean ε, and the sunlight is AM1.5G. The sphere is far smaller than the wavelength, and a value for a range is a mean over photon energy.", "r²SCAN misplaces the f levels of La, so the transitions from or to them are unreliable.", "The lowest plasmon is taken as the first energy at which ε₁ rises through zero with an ε₂ under 2, or under 5 if that zero is sharp. The strongest peak of energy loss can lie far higher. Over 8 eV ε₁ often grazes zero, so the plasmon can be many eV wide, and another zero could have counted. Its energy hasn't been tested against measurement."], "structure": {"cell": {"a": 4.52, "c": 10.939}, "sites": [["La", "2g", 0, 0.5, 0.2649], ["Mg", "1a", 0, 0, 0], ["Pd", "1c", 0.5, 0.5, 0.5], ["Pd", "1d", 0, 0, 0.5], ["Pd", "2g", 0, 0.5, 0.8707], ["Sb", "1b", 0.5, 0.5, 0], ["Sb", "2g", 0, 0.5, 0.6334]], "relaxed_in": "r²SCAN", "starting_structure": "a calculated one from the Alexandria database"}, "values": {"unscreened_plasma_energy_of_free_electrons_eV": 3.58, "least_unscreened_plasma_energy_over_polarisations_eV": 2.89, "polarisation_of_plasmon_and_onset": "across c", "lowest_plasmon_eV": 12.57, "interband_onset_eV": null, "reflectance_percent": {"450 nm": 42, "550 nm": 44, "633 nm": 45, "650 nm": 45}, "permittivity_at_633_nm": {"ε1": 3.5, "ε2": 13}, "interband_ε2": {"0.5 eV": 62, "0.75 eV": 32, "1 eV": 24, "1.25 eV": 15, "1.5 eV": 15, "2 eV": 13, "3 eV": 10, "5 eV": 7.9}, "colour_CIELAB": {"L*": 73, "a*": -1, "b*": 3, "C*": 3}, "sunlight_absorbed_by_an_opaque_piece_percent": 49, "daylight_through_a_10_nm_film_percent": 33, "width_of_hyperbolic_range_eV": 0.0, "absorption_of_a_small_sphere_in_water_um2_per_um3": {"400 to 700 nm": 19, "700 to 1350 nm": 8.5}, "mean_interband_ε2_from_800_to_2500_nm": 27}, "ground_state": {"method": "r²SCAN", "program": "dft", "energy_above_hull_meV_per_atom": 31, "magnetic_order": "none"}, "notes_on_the_results": {"notes": ["The free electrons' plasma energy is 3.58 eV (3.9 across c and 2.9 along c). The plasmon is given for light polarised across c, where the crystal conducts best. That polarisation's ε₁ first rises through zero at 1.29 eV, but with an ε₂ of 12 that is too damped to count as a plasmon. The lowest zero that is sharp, or has little loss, is the plasmon at 12.57 eV.", "Up to 8 eV, the mean ε₂ of the transitions between bands has a local peak of 63 at 0.5 eV. For light polarised across c, the ε₂ of the transitions between bands is already over 1 at 0.3 eV, the lowest energy that is looked at, so no onset is given. A clear window, in which it stays under 1 just above the plasmon, is looked for only where the plasmon lies under 5 eV.", "At 633 nm, by axis, ε is 6.7 + 14i across c and −3.0 + 12i along c. Depending on the polarisation, it reflects 42% across c and 51% along c, a contrast of 9 points.", "The absorption of a small sphere of it in water has no strong, clear peak between 0.5 and 5 eV, but rises to 53 μm² per μm³ by 5 eV. The sphere's plasmon needs ε₁ near −3.5 and a small ε₂.", "From 4.95 eV to 6.10 eV, ε₁ is negative for one polarisation and positive for another, and that is the widest of several such stretches. But to count as hyperbolic it has to be larger in size than ε₂ in both, and no such range is 0.05 eV wide. Within that stretch it comes nearest at 5.14 eV, where ε is 0.93 + 7.4i across c and −1.1 + 8.3i along c."]}, "run_times": {"this_property": ["r²SCAN single point with independent-particle optics (10 atoms, 256 k-points, 128-point k-mesh for the optics, 185 bands, k·p interpolation between the k-points): 2.5 min on 4 vCPUs (AMD EPYC)."]}}